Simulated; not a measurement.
{"formula": "Sr2CaPd3Bi4", "space_group": "P-4m2", "property": "band gap", "method": {"name": "HSE06, without phonons or spin–orbit coupling", "program": "dft", "known_error": "In our tests HSE06 closed several narrow gaps, of up to 0.3 eV, and an optical one of 0.75 eV. A zero can also be false where the real crystal has a lower symmetry."}, "values": {"band_gap_eV": 0.0, "band_gap_with_spin_orbit_eV": null}, "structure": {"cell": {"a": 4.677, "c": 12.395}, "sites": [["Sr", "2g", 0, 0.5, 0.2638], ["Ca", "1a", 0, 0, 0], ["Pd", "1b", 0.5, 0.5, 0], ["Pd", "2g", 0, 0.5, 0.6256], ["Bi", "1c", 0.5, 0.5, 0.5], ["Bi", "1d", 0, 0, 0.5], ["Bi", "2g", 0, 0.5, 0.845]], "relaxed_in": "r²SCAN+rVV10", "starting_structure": "a calculated one from the Alexandria database"}, "ground_state": {"method": "r²SCAN+rVV10", "program": "dft", "energy_above_hull_meV_per_atom": 76, "band_gap_eV": 0.0, "band_gap_with_spin_orbit_eV": 0.0, "magnetic_order": "none"}, "notes_on_the_results": {"notes": ["HSE06 with spin–orbit coupling wasn't run, since so plain a metal would have no gap with it either."]}, "run_times": {"this_property": ["HSE06 single point with band energies (10 atoms, 64 k-points, bands at 4 k-points): 43 s on 16 vCPUs (AMD EPYC)."]}}